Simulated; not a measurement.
{"property": "adsorption energy beyond DFT", "adsorbate": "ZrCl4", "adsorbate_name": "zirconium tetrachloride", "adsorbate_formula": "Cl4Zr", "surface": "bare TiN(100)", "series": ["Adsorption of compounds of Zr on bare TiN(100), changing the ligands", "Adsorption of the compounds MCl4 on bare TiN(100), changing the central atom M", "Adsorption of ZrCl4 on the bare (100) faces of cubic nitrides and carbides, changing the compound", "Adsorption of ZrCl4 on the metals, nitrides and oxides that meet in selective deposition, changing the surface"], "definition": "The energy of the slab with one adsorbate, less those of the relaxed clean slab and the free adsorbate, so that a negative one means binding. It has no zero-point, thermal or spin–orbit term.", "slab": "The slab was cut from the bulk crystal, with 4 atomic layers. The lowest 2 are held at the bulk's places. Its cell has 52 Ti and 52 N, and one adsorbate on one side, which is 0.86 per nm².", "structures": "A value beyond DFT is from single points on r²SCAN+rVV10's lattice and structures, and not at its own minimum. The structure with the adsorbate is the lowest found in which it stays whole, from poses that learned potentials proposed. Its Zr is bonded to 1 N of the surface; 4 of its Cl are each bonded to 1 Ti of the surface.", "methods": {"RPA": "Exact exchange and the RPA's correlation on PBEsol's orbitals, with PAW, cutoffs of 570 eV for the orbitals and 200 eV for the response, and the DFT code's own corrections for that cutoff and for the mesh. It takes the whole slab, without spin, in a cell 22 Å high, with a shifted 2×2 mesh, and the free adsorbate in a box. The slab has Fermi–Dirac smearing of 0.1 eV.", "the functionals": "Plane-wave PAW DFT, with a dipole correction and Gaussian smearing of 0.2 eV, extrapolated to none. r²SCAN+rVV10 relaxed the slabs at a cutoff of 570 eV with a shifted 2×2 mesh, and their energies are single points with a Γ-centred 3×3 mesh. rev-vdW-DF2 and vdW-DF2 each relaxed the lowest structure and its references again, with no search of its own (so a looser form may be lower in it) and with the slab scaled to its own lattice, at 510 eV (570 for vdW-DF2). The free adsorbate is in a box, at Γ with 0.01 eV of smearing. The DFT code's cutoffs are the middle of a smooth edge, and its single points have its search for lower electronic states. The slab's runs have no spin."}, "known_errors": {"beyond DFT": "This sort of face and adsorbate is unchecked against measurements. In tests of convergence alone, a finer mesh or a higher response cutoff moved the RPA by 0.01 eV (1%) on average.", "the functionals": "Against 5 measured energies of small molecules on RuO₂, IrO₂ and TiN, r²SCAN+rVV10 failed our check. It missed them by 0.47 eV on average (41% of their mean), mostly binding too strongly. The other methods' errors in the energies were 31% in rev-vdW-DF2, 17% in vdW-DF2 and 36% in RPBE. None of those adsorbates had Cl or Zr. Against the RPA on its own structures, on Cu, Ru, Mo and TiN, r²SCAN+rVV10 bound molecules more strongly by 0.42 eV on average (44%, in 38 cases), and atoms and radicals by 0.45 eV (12%, in 17). rev-vdW-DF2 did so by 21% and 13%. In 70 random cases, two searches that were at least as thorough as this one differed by over 0.05 eV in five (by up to 1.2 eV, or about 50%), and in a sixth only one of them found a minimum with the molecule whole. So a lower structure is missed in a few per cent or more. In 25 cases, 1.3 to 2 times the area moved the energy by 0.02 eV on average (1%), and 0.19 at most. On ten metallic faces two more held layers moved CO's and O's energies by 0.06 eV on average (2%), and by 0.13 at most. "}, "adsorption_energy_eV": {"RPA": -3.52, "r²SCAN+rVV10": -3.86, "rev-vdW-DF2": -3.39, "vdW-DF2": -2.81}, "agreement": "All the methods agree on the sign.", "structure": {"about": "In Å, from the slab's nearest atom, with z along the outward normal.", "cell_ang": [[10.77, 0.0, 0.0], [0.0, 10.77, 0.0], [0.0, 0.0, 27.0]], "adsorbate": ["Zr 0.00 0.00 2.07", "Cl 2.41 0.48 2.42", "Cl 0.48 -2.42 2.42", "Cl -2.42 -0.48 2.42", "Cl -0.48 2.41 2.42"], "nearest_atoms_of_the_slab": ["N 0.00 0.00 0.00", "Ti 0.42 -2.16 -0.15", "Ti -2.16 -0.42 -0.15", "Ti 2.16 0.42 -0.15", "Ti -0.42 2.16 -0.15", "N 0.84 -4.18 -0.17", "N 4.18 0.84 -0.17", "N -4.18 -0.84 -0.17", "N -0.84 4.18 -0.17", "N -2.51 1.67 -0.17", "N -1.67 -2.51 -0.17", "N 2.51 -1.67 -0.17", "N 1.67 2.51 -0.17", "Ti 3.73 2.92 -0.28", "Ti -1.26 -4.57 -0.28", "Ti 2.92 -3.73 -0.28", "Ti -4.57 1.26 -0.28", "Ti -2.92 3.73 -0.28", "Ti -3.73 -2.92 -0.28", "Ti 4.57 -1.26 -0.28", "Ti 1.26 4.57 -0.28"]}, "run_times": ["the RPA on PBEsol's orbitals, in the DFT code (109 atoms): 211 s on one H200.", "the RPA on PBEsol's orbitals, in the DFT code (104 atoms): 227 s on one H100.", "the RPA on PBEsol's orbitals, for the free adsorbate, in the DFT code (5 atoms): 24 s on one H200."]}